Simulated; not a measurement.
{"material": "amorphous SiO₂/largely crystalline HfO₂ with an oxide layer of 75% Sn and 25% Ga", "family": "dipole layers between amorphous silica and largely crystalline hafnia", "design": {"dopant": "Sn", "codopant": "Ga", "share": 25}, "added_cations_1e14_per_cm2": {"Ga": 1.81, "Sn": 5.44}, "method": "Learned potentials made this structure. NEP89 quenched the two films, and PET-MAD relaxed them, and then, with every mass set to 25 u, melted the middle of the stack at 5000 K, held it at 3200 K for 4.5 ps, cooled it to 1400 K in 9 ps and then to 100 K, and relaxed it. r²SCAN at 500 eV (PAW, Γ point, dipole correction) then relaxed it for up to 12 steps, towards 0.12 eV/Å. Atoms tagged 0 stayed where the potentials put them, and those tagged 2 moved as one body. The undoped stacks' and crystalline oxides' values were calculated beforehand in the DFT code, with the same PAW files. A threshold shift is the vacuum step of a blank, which is the same stack with a layer of HfO₂, less this stack's.", "check_against_measurements": "This method missed its check: for six elements, differences between mean shifts were 0.32 V off, where 0.25 was allowed and predicting no change gives 0.44. That supports a large change's direction, and not its size. The other quantities are unchecked. No measured shift was compared for Ga. No measured shift was compared for Sn.", "limits": "There is no silicon channel, gate metal or fixed charge, and the layer was put at the interface by hand. The potentials have no explicit long-range electrostatics. PET-MAD's energies favour large dipoles more than r²SCAN's do, so it probably exaggerates differences between layers. The slab's free faces can set its gap. The melt's height is fixed by an assumed volume for each oxide, which the added thickness mostly repeats.", "note": "This is one small glass. Its step scatters from glass to glass by 0.6 to 1.2 V, depending on the layer, so only the mean of many is a prediction. A state's shares are as the DFT code divides it among the atoms, and another division would give other shares.", "zero_of_the_shifts": "The blank only adds HfO₂ to HfO₂, which should shift nothing, yet its vacuum step lies 0.26 ± 0.05 V from that of the stack with no layer, for an unknown cause. So the zero of these shifts is unsure by about that much, and those from the blank were mostly more negative than the measured ones.", "threshold_shift_of_all_cells_V": {"mean": 0.114, "standard_error": 0.069, "cells": 120, "mean_from_the_stack_with_no_layer": 0.375}, "r2SCAN": {"vacuum_step_hafnia_less_silica_eV": -1.315, "slab_gap_eV": 3.023, "highest_filled_state_shares": {"Si": 0.0, "O": 0.96, "Hf": 0.01, "Sn": 0.01, "Ga": 0.01}, "lowest_empty_state_shares": {"Si": 0.01, "O": 0.59, "Hf": 0.05, "Sn": 0.33, "Ga": 0.02}, "threshold_shift_V": -0.213, "largest_force_left_eV_per_angstrom": 0.08, "dopants": {"Ga": {"effective_coordination_number": 3.87, "oxygen_bond_angstrom": 1.847, "share_of_its_oxygens_on_Si": 0.25, "share_of_its_oxygens_on_Hf": 0.75}, "Sn": {"effective_coordination_number": 4.97, "oxygen_bond_angstrom": 2.019, "share_of_its_oxygens_on_Si": 0.3, "share_of_its_oxygens_on_Hf": 0.57}}, "Si_O_Si_bridges": 42, "oxygens_on_one_Si": 12, "O_O_bonds": 0}, "structure_from_the_learned_potentials": {"cell_angstrom": [10.5, 10.5, 29.0], "elements": "Si O O O O O O O O O Si O Si O O Si Si Si O O O O Si O O O O O Si O O Si O O O Si Si O O O O O O O O Si O Si O O Si Si Si O Si Si Si Si O O Si O O Si O O O Si O O Si O O O Hf Hf Hf O O Hf Hf O O O O Hf O O O Hf O O Hf O O O Hf O O Hf Hf Hf O Hf O O O O Hf O Hf O O O Hf Hf O O O O Hf O Hf O Hf O O O O Hf O O O O O O O Hf O O O O Hf Hf O O O Sn O Sn O Sn O O Sn O Ga Sn O O O O Sn O Ga O O", "tags": "10111111100010110000100100100100111111000100100010111111100011001100011121121111111122221112121212122121122122222111212221212212122211211121122211111111111111111111111", "positions_angstrom": [[9.59, 4.337, 12.012], [1.604, 3.578, 8.52], [9.061, 1.523, 9.597], [3.427, 3.96, 15.111], [8.358, 5.38, 11.866], [8.059, 9.707, 9.78], [7.282, 10.32, 12.356], [8.038, 3.287, 15.838], [5.552, 9.491, 10.48], [5.848, 6.997, 8.882], [1.526, 3.075, 6.986], [8.261, 9.441, 5.255], [9.863, 1.678, 10.984], [1.726, 1.472, 6.921], [9.824, 7.511, 11.691], [0.873, 7.748, 11.402], [8.939, 3.014, 5.901], [4.393, 4.19, 6.928], [9.164, 0.213, 7.378], [5.529, 4.785, 5.87], [4.32, 1.269, 10.284], [5.599, 0.946, 6.084], [9.341, 0.075, 5.761], [1.981, 1.169, 12.599], [7.541, 5.536, 7.44], [2.897, 3.779, 6.323], [3.737, 5.447, 13.02], [0.413, 10.182, 5.499], [8.28, 0.438, 8.699], [0.236, 2.617, 16.143], [4.138, 5.215, 8.161], [7.196, 8.347, 5.887], [0.84, 2.168, 10.511], [7.239, 7.838, 11.537], [2.955, 9.606, 9.99], [0.935, 10.469, 12.76], [2.176, 8.64, 8.942], [10.321, 4.457, 13.471], [1.435, 9.415, 7.739], [3.192, 10.084, 5.851], [8.231, 4.339, 5.198], [10.088, 0.372, 11.916], [5.116, 2.912, 7.624], [6.744, 0.899, 8.414], [8.439, 6.689, 9.568], [7.1, 5.345, 5.88], [7.702, 2.66, 6.925], [7.386, 6.855, 8.383], [3.265, 7.603, 8.333], [7.171, 6.848, 5.2], [1.279, 3.661, 10.108], [4.314, 6.557, 8.994], [4.409, 4.187, 13.808], [9.093, 2.799, 11.869], [4.409, 10.269, 9.675], [8.451, 6.845, 11.183], [7.065, 9.386, 11.06], [1.708, 10.411, 6.482], [7.702, 8.119, 7.417], [9.097, 1.572, 5.11], [4.616, 10.312, 14.909], [4.452, 10.322, 13.308], [4.488, 10.1, 8.08], [6.295, 1.896, 7.222], [1.044, 7.892, 9.797], [5.024, 6.075, 16.253], [5.653, 8.899, 5.905], [4.717, 10.113, 6.47], [10.487, 3.394, 6.412], [0.066, 4.6, 10.699], [3.011, 5.604, 11.589], [3.979, 6.372, 10.555], [4.671, 6.01, 23.89], [1.138, 9.507, 20.171], [3.267, 7.193, 15.857], [6.109, 9.513, 22.364], [2.609, 0.95, 19.801], [8.382, 1.391, 18.046], [8.843, 5.984, 20.129], [7.382, 0.71, 19.669], [2.44, 7.72, 19.712], [6.257, 9.522, 20.273], [0.364, 0.59, 17.88], [6.308, 5.995, 20.197], [2.229, 6.012, 23.839], [0.859, 2.512, 22.358], [9.921, 9.511, 23.89], [4.995, 0.762, 22.072], [1.143, 6.048, 20.285], [3.76, 2.789, 16.664], [8.711, 9.583, 19.785], [10.244, 7.762, 22.076], [10.338, 5.863, 18.701], [4.996, 7.76, 22.077], [1.411, 7.354, 15.249], [10.245, 4.262, 22.074], [10.27, 9.212, 18.592], [2.229, 2.512, 23.832], [3.447, 7.358, 17.823], [8.775, 4.26, 23.467], [6.112, 2.511, 22.368], [5.035, 6.049, 18.388], [9.921, 6.011, 23.89], [7.65, 7.691, 19.742], [8.559, 0.78, 15.122], [4.995, 4.26, 22.076], [2.27, 0.759, 21.876], [5.729, 2.903, 16.524], [0.86, 6.012, 22.364], [2.229, 9.515, 23.837], [3.523, 4.259, 23.464], [7.48, 2.514, 23.846], [7.523, 4.257, 21.883], [6.754, 2.565, 20.17], [2.789, 4.196, 19.8], [7.628, 4.371, 19.718], [7.522, 0.767, 21.883], [1.022, 2.346, 20.172], [7.522, 7.761, 21.882], [4.67, 9.51, 23.888], [3.523, 0.76, 23.462], [3.727, 2.44, 20.285], [6.109, 6.01, 22.366], [3.68, 6.059, 19.982], [3.524, 7.76, 23.465], [7.48, 9.515, 23.837], [3.89, 1.021, 15.691], [2.273, 4.263, 21.878], [3.544, 9.605, 19.342], [8.774, 7.761, 23.466], [9.923, 2.51, 23.887], [10.244, 0.761, 22.072], [6.127, 7.864, 18.325], [0.996, 7.623, 18.35], [4.67, 2.509, 23.89], [4.092, 4.232, 18.192], [10.425, 5.668, 16.586], [7.117, 1.461, 16.49], [7.48, 6.012, 23.839], [0.736, 10.302, 14.345], [9.017, 7.529, 18.244], [2.272, 7.761, 21.882], [0.86, 9.512, 22.362], [8.775, 0.761, 23.466], [5.935, 4.542, 14.127], [1.371, 4.387, 18.358], [1.722, 6.492, 11.916], [3.842, 1.276, 12.171], [9.364, 3.899, 18.748], [9.692, 4.258, 15.329], [8.352, 5.862, 15.233], [6.676, 4.857, 15.896], [2.6, 4.18, 10.902], [8.713, 8.389, 14.241], [9.875, 7.434, 15.511], [6.852, 5.034, 17.938], [7.776, 9.904, 14.051], [0.366, 2.624, 18.239], [4.492, 2.928, 12.831], [4.088, 8.876, 15.449], [6.253, 10.44, 15.214], [2.455, 1.968, 18.004], [10.375, 0.56, 15.873], [1.404, 9.03, 12.215], [5.213, 9.408, 18.672], [6.033, 0.439, 18.072], [9.997, 9.185, 16.556]]}, "structure_after_r2SCAN": {"cell_angstrom": [10.5, 10.5, 29.0], "elements": "Si O O O O O O O O O Si O Si O O Si Si Si O O O O Si O O O O O Si O O Si O O O Si Si O O O O O O O O Si O Si O O Si Si Si O Si Si Si Si O O Si O O Si O O O Si O O Si O O O Hf Hf Hf O O Hf Hf O O O O Hf O O O Hf O O Hf O O O Hf O O Hf Hf Hf O Hf O O O O Hf O Hf O O O Hf Hf O O O O Hf O Hf O Hf O O O O Hf O O O O O O O Hf O O O O Hf Hf O O O Sn O Sn O Sn O O Sn O Ga Sn O O O O Sn O Ga O O", "tags": "10111111100010110000100100100100111111000100100010111111100011001100011121121111111122221112121212122121122122222111212221212212122211211121122211111111111111111111111", "positions_angstrom": [[9.596, 4.352, 11.984], [1.604, 3.578, 8.52], [9.044, 1.502, 9.629], [3.489, 3.902, 15.049], [8.363, 5.396, 11.867], [8.06, 9.681, 9.748], [7.319, 10.354, 12.297], [8.068, 3.318, 15.749], [5.55, 9.484, 10.474], [5.848, 6.997, 8.882], [1.526, 3.075, 6.986], [8.261, 9.441, 5.255], [9.859, 1.682, 11.003], [1.726, 1.472, 6.921], [9.832, 7.526, 11.676], [0.883, 7.762, 11.403], [8.939, 3.014, 5.901], [4.393, 4.19, 6.928], [9.164, 0.213, 7.378], [5.529, 4.785, 5.87], [4.369, 1.291, 10.246], [5.599, 0.946, 6.084], [9.341, 0.075, 5.761], [2.051, 1.194, 12.502], [7.541, 5.536, 7.44], [2.897, 3.779, 6.323], [3.738, 5.443, 13.005], [0.413, 10.182, 5.499], [8.28, 0.438, 8.699], [0.25, 2.65, 16.086], [4.138, 5.215, 8.161], [7.196, 8.347, 5.887], [0.823, 2.172, 10.501], [7.243, 7.85, 11.538], [2.958, 9.638, 9.988], [1.008, 10.501, 12.749], [2.189, 8.657, 8.944], [10.361, 4.479, 13.424], [1.435, 9.415, 7.739], [3.192, 10.084, 5.851], [8.231, 4.339, 5.198], [10.121, 0.409, 11.975], [5.116, 2.912, 7.624], [6.744, 0.899, 8.414], [8.438, 6.691, 9.568], [7.1, 5.345, 5.88], [7.702, 2.66, 6.925], [7.386, 6.855, 8.383], [3.278, 7.618, 8.342], [7.171, 6.848, 5.2], [1.27, 3.66, 10.099], [4.316, 6.557, 8.99], [4.464, 4.194, 13.757], [9.087, 2.818, 11.865], [4.42, 10.281, 9.667], [8.457, 6.859, 11.181], [7.07, 9.39, 11.032], [1.708, 10.411, 6.482], [7.702, 8.119, 7.417], [9.097, 1.572, 5.11], [4.7, 10.31, 14.85], [4.512, 10.342, 13.252], [4.488, 10.1, 8.08], [6.295, 1.896, 7.222], [1.062, 7.906, 9.802], [5.022, 6.058, 16.191], [5.653, 8.899, 5.905], [4.717, 10.113, 6.47], [10.487, 3.394, 6.412], [0.055, 4.607, 10.663], [3.002, 5.6, 11.582], [3.972, 6.362, 10.548], [4.672, 6.034, 23.81], [1.145, 9.542, 20.096], [3.319, 7.209, 15.782], [6.111, 9.537, 22.284], [2.614, 0.959, 19.73], [8.397, 1.402, 17.966], [8.844, 6.009, 20.051], [7.38, 0.734, 19.581], [2.45, 7.743, 19.632], [6.25, 9.552, 20.188], [0.374, 0.618, 17.825], [6.311, 6.006, 20.113], [2.23, 6.036, 23.759], [0.86, 2.536, 22.279], [9.923, 9.536, 23.81], [4.996, 0.787, 21.993], [1.146, 6.077, 20.209], [3.83, 2.78, 16.621], [8.705, 9.61, 19.708], [10.245, 7.786, 21.996], [10.349, 5.893, 18.64], [4.997, 7.785, 21.997], [1.457, 7.365, 15.182], [10.246, 4.287, 21.994], [10.274, 9.243, 18.528], [2.23, 2.536, 23.752], [3.453, 7.374, 17.745], [8.777, 4.284, 23.388], [6.114, 2.536, 22.289], [5.04, 6.065, 18.321], [9.923, 6.035, 23.81], [7.652, 7.718, 19.66], [8.63, 0.81, 15.044], [4.996, 4.285, 21.996], [2.272, 0.784, 21.797], [5.793, 2.934, 16.487], [0.862, 6.037, 22.284], [2.23, 9.54, 23.757], [3.524, 4.283, 23.385], [7.481, 2.538, 23.766], [7.524, 4.281, 21.803], [6.764, 2.588, 20.091], [2.806, 4.208, 19.734], [7.638, 4.39, 19.641], [7.524, 0.791, 21.804], [1.033, 2.371, 20.096], [7.523, 7.786, 21.802], [4.671, 9.535, 23.808], [3.524, 0.784, 23.382], [3.732, 2.449, 20.217], [6.111, 6.034, 22.286], [3.686, 6.088, 19.912], [3.525, 7.784, 23.386], [7.481, 9.539, 23.757], [4.0, 1.012, 15.66], [2.274, 4.287, 21.798], [3.553, 9.62, 19.261], [8.776, 7.785, 23.386], [9.925, 2.534, 23.808], [10.245, 0.785, 21.992], [6.131, 7.886, 18.248], [1.003, 7.655, 18.282], [4.672, 2.533, 23.811], [4.119, 4.235, 18.141], [10.458, 5.694, 16.523], [7.16, 1.481, 16.401], [7.481, 6.037, 23.759], [0.915, 10.39, 14.353], [9.029, 7.565, 18.181], [2.274, 7.785, 21.802], [0.861, 9.536, 22.282], [8.777, 0.785, 23.387], [5.976, 4.605, 14.067], [1.386, 4.409, 18.299], [1.719, 6.494, 11.916], [3.919, 1.31, 12.133], [9.374, 3.918, 18.674], [9.722, 4.29, 15.273], [8.386, 5.903, 15.163], [6.718, 4.893, 15.83], [2.584, 4.171, 10.91], [8.828, 8.444, 14.149], [9.932, 7.46, 15.44], [6.882, 5.091, 17.858], [7.846, 9.931, 13.976], [0.386, 2.651, 18.167], [4.615, 2.948, 12.766], [4.177, 8.873, 15.382], [6.335, 10.424, 15.14], [2.482, 1.972, 17.931], [10.422, 0.588, 15.823], [1.418, 9.041, 12.216], [5.219, 9.432, 18.581], [6.042, 0.462, 17.978], [10.043, 9.207, 16.489]]}, "run_times": ["melt and quench of 2 cells with the learned potential PET-MAD, 64 runs (167 atoms): 2,105 to 6,058 s each on 4 vCPUs (AMD EPYC, Intel Xeon).", "r²SCAN relaxation, 128 runs (167 atoms): 113 to 1,350 s each on 16 vCPUs (AMD EPYC, Intel Xeon).", "HSE06 single point, 4 runs (167 atoms): 551 to 1,048 s each on 16 vCPUs (Intel Xeon)."]}